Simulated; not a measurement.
{"formula": "PrOsPO", "space_group": "P4/nmm", "property": "surface energy and work function", "of": {"face": "(1 0 0)", "termination": "PrOsPO, with PrOsPO at 2.02 Å beneath it as cut"}, "method": {"name": "r²SCAN on a slab", "program": "our DFT code", "known_error": "In our r²SCAN tests, work functions were 0.2 eV too low on average and up to 0.7 (37 faces of 16 crystals), and five elements' mean surface energies within 21% of measurement; compounds' are untested."}, "notes": ["The surface stress is rough: in our test on one face of a metal, it went from 0.8 to 1.9 N/m with the mesh and the thickness.", "The cut breaks 11.8 Pr–P (3.39 Å), 5.9 Os–Os (2.86 Å), 5.9 Os–P (2.34 Å) and 5.9 Pr–O (2.36 Å) bonds per nm², for the two new faces together.", "The slab is bare and stoichiometric. A learned potential (PET-OMat) chose its cut and starting positions, from which r²SCAN relaxed it. A reconstruction may have been missed, and no other thickness was tried.", "The values leave out spin–orbit coupling.", "The remaining notes are on the crystal's structure and ground state.", "Pr is calculated as trivalent, with its 4f electrons held in the core, so their moment and levels are left out. Its PAW file is pslibrary's, regenerated with an added f projector that was set by agreement with VASP.", "The ground state's values with spin–orbit coupling are our DFT code's without it, plus the changes that VASP finds in r²SCAN, since our DFT code can't add it with our PAW files that hold 4f electrons in the core."], "structure": {"origin_choice": 2, "cell": {"a": 4.047, "c": 8.387}, "sites": [["Pr", "2c", 0.25, 0.25, 0.3562], ["Os", "2a", 0.75, 0.25, 0], ["P", "2c", 0.25, 0.25, 0.8595], ["O", "2b", 0.75, 0.25, 0.5]], "relaxed_in": "r²SCAN", "starting_structure": "a calculated one from the Materials Project", "slab": {"atoms": 24, "thickness_A": 12.1, "surface_cell": {"a": 4.05, "b": 8.39, "gamma": 90.0}}}, "values": {"surface_energy_J_per_m2": 1.68, "work_function_eV": 3.94, "tensile_surface_stress_averaged_over_directions_N_per_m": 0.8, "outer_atoms_move_out_from_slab_middle_A": {"Pr": -0.1, "Os": -0.17, "P": -0.03, "O": 0.07}}, "ground_state": {"method": "r²SCAN", "program": "our DFT code", "energy_above_hull_meV_per_atom": 0, "magnetic_order_without_4f_moments": "none"}, "run_times": {"this_property": ["The learned potential PET-OMat, first guess at the structure, which DFT may not use (8 atoms): 12 s on 4 vCPUs (AMD EPYC).", "The learned potential PET-OMat, screening and relaxations of candidate slabs, 3 runs (at most 112 atoms): from 27 s (1 face) to 2.9 min (13 faces) on 16 vCPUs (AMD EPYC), summing to 4.0 min.", "Our DFT code, r²SCAN relaxation in a fixed cell, 3 runs (cell with vacuum): from 14 s (16 atoms, 81 k-points, 5 steps) to 38 s (24 atoms, 36 k-points, 7 steps) on 16 vCPUs (AMD EPYC), summing to 77 s.", "Our DFT code, r²SCAN single point, 3 runs (cell with vacuum): from 18 s (16 atoms, 196 k-points) to 36 s (24 atoms, 84 k-points) on 16 vCPUs (AMD EPYC), summing to 80 s.", "Our DFT code, r²SCAN single point, 3 runs (8 atoms): from 20 s (1,568 k-points) to 53 s (1,512 k-points) on 4 vCPUs (AMD EPYC), summing to 1.8 min.", "Together these used 1.9 vCPU-hours.", "These runs were for 3 cuts of its faces together."]}}